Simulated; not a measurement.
{"material": "amorphous SiO₂/largely crystalline HfO₂ with an oxide layer of 75% Nd and 25% Dy", "family": "dipole layers between amorphous silica and largely crystalline hafnia", "design": {"dopant": "Dy", "codopant": "Nd", "share": 75}, "added_cations_1e14_per_cm2": {"Dy": 1.81, "Nd": 5.44}, "method": "Learned potentials made this structure. NEP89 quenched the two films, and PET-MAD relaxed them, and then, with every mass set to 25 u, melted the middle of the stack at 5000 K, held it at 3200 K for 4.5 ps, cooled it to 1400 K in 9 ps and then to 100 K, and relaxed it. r²SCAN in our DFT code at 500 eV (PAW, Γ point, dipole correction) then relaxed it for up to 12 steps, towards 0.12 eV/Å. Atoms tagged 0 stayed where the potentials put them, and those tagged 2 moved as one body. The undoped stacks' and crystalline oxides' values were calculated beforehand in our DFT code, with the same PAW files. A threshold shift is the vacuum step of a blank, which is the same stack with a layer of HfO₂, less this stack's. The learned potential is poor for open 4f shells, so it melted Y in place of Dy, and only the DFT relaxation tells the two apart. There Dy is trivalent, with its 4f electrons held in the core, so their levels are left out of the gap. The learned potential is poor for open 4f shells, so it melted La in place of Nd, and only the DFT relaxation tells the two apart. There Nd is trivalent, with its 4f electrons held in the core, so their levels are left out of the gap.", "check_against_measurements": "This method missed its check: for six elements, differences between mean shifts were 0.32 V off, where 0.25 was allowed and predicting no change gives 0.44. That supports a large change's direction, and not its size. The other quantities are unchecked. Measured with Dy alone, in other stacks: about −0.25 V from a 1 nm cap, of which an unknown share reached the interface (Van Elshocht et al., Journal of Vacuum Science and Technology B 27, 209, 2009). No measured shift was compared for Nd.", "limits": "There is no silicon channel, gate metal or fixed charge, and the layer was put at the interface by hand. The potentials have no explicit long-range electrostatics. PET-MAD's energies favour large dipoles more than r²SCAN's do, so it probably exaggerates differences between layers. The slab's free faces can set its gap. The melt's height is fixed by an assumed volume for each oxide, which the added thickness mostly repeats.", "note": "This is one small glass. Its step scatters from glass to glass by 0.6 to 1.2 V, depending on the layer, so only the mean of many is a prediction. A state's shares are as our DFT code divides it among the atoms, and another division would give other shares.", "caution": "Some of these results are doubtful; see the notes after them.", "zero_of_the_shifts": "The blank only adds HfO₂ to HfO₂, which should shift nothing, yet its vacuum step lies 0.26 ± 0.05 V from that of the stack with no layer, for an unknown cause. So the zero of these shifts is unsure by about that much, and those from the blank were mostly more negative than the measured ones.", "threshold_shift_of_all_cells_V": {"mean": -0.584, "standard_error": 0.072, "cells": 128, "mean_from_the_stack_with_no_layer": -0.319}, "r2SCAN": {"vacuum_step_hafnia_less_silica_eV": 0.072, "slab_gap_eV": 4.284, "highest_filled_state_shares": {"O": 0.94, "Si": 0.0, "Hf": 0.04, "Nd": 0.02, "Dy": 0.0}, "lowest_empty_state_shares": {"O": 0.6, "Si": 0.09, "Hf": 0.21, "Nd": 0.1, "Dy": 0.01}, "threshold_shift_V": -0.526, "largest_force_left_eV_per_angstrom": 0.244, "dopants": {"Dy": {"effective_coordination_number": 4.84, "oxygen_bond_angstrom": 2.237, "share_of_its_oxygens_on_Si": 0.33, "share_of_its_oxygens_on_Hf": 0.67}, "Nd": {"effective_coordination_number": 5.73, "oxygen_bond_angstrom": 2.386, "share_of_its_oxygens_on_Si": 0.26, "share_of_its_oxygens_on_Hf": 0.7}}, "Si_O_Si_bridges": 45, "oxygens_on_one_Si": 6, "O_O_bonds": 0}, "structure_from_the_learned_potentials": {"cell_angstrom": [10.5, 10.5, 30.0], "elements": "O O Si Si Si O O O Si O O Si O O Si O Si O Si Si O O O O O Si O Si O O O O Si O Si Si O O Si O O O O Si O O O O O O Si O O Si O O O O O O Si O Si O Si Si O O O Si Si O O O O O O O Hf O O Hf O Hf O Hf Hf O Hf O Hf Hf O O Hf O O O Hf O O O O O O Hf O O Hf O O Hf O O Hf O Hf O Hf O Hf Hf Hf O Hf O Hf O O O Hf O O O O O O O O O Hf O O Hf O O Nd Nd Dy O O Nd Nd Nd O Nd O O O O O O Dy O", "tags": "11100011100110011011101000011110000000100010011110101111001111101011100022111121112122111221121122212221122111211111211112212211121212112211111211111111111111111111", "positions_angstrom": [[5.069, 9.377, 11.19], [9.252, 0.898, 10.921], [0.821, 6.606, 11.325], [5.177, 0.056, 7.159], [10.236, 8.836, 7.545], [8.065, 0.122, 8.858], [5.263, 2.603, 13.173], [1.126, 8.114, 11.887], [7.936, 1.32, 11.831], [1.141, 4.42, 7.939], [4.697, 5.555, 5.979], [4.036, 2.861, 14.249], [2.645, 2.226, 13.475], [2.021, 5.082, 5.574], [1.091, 3.98, 6.372], [9.296, 0.803, 15.978], [4.73, 8.97, 12.738], [6.965, 6.523, 7.122], [9.084, 10.066, 9.967], [4.787, 4.766, 9.747], [1.236, 6.421, 9.747], [5.476, 10.496, 8.722], [8.0, 6.871, 9.48], [4.266, 1.364, 6.76], [8.49, 2.088, 7.129], [3.159, 6.142, 6.104], [2.283, 10.496, 5.789], [5.318, 0.228, 10.305], [1.536, 5.527, 12.217], [1.638, 2.043, 10.887], [5.142, 6.126, 10.567], [9.384, 10.019, 6.749], [2.674, 8.983, 6.302], [4.204, 9.258, 6.88], [2.622, 1.268, 6.772], [8.585, 3.684, 6.786], [8.774, 4.814, 7.966], [2.877, 6.382, 7.692], [2.483, 0.991, 9.936], [6.706, 0.15, 6.553], [2.934, 7.616, 5.42], [1.292, 8.655, 7.134], [1.073, 0.243, 12.807], [8.154, 0.487, 7.28], [1.854, 2.555, 6.194], [8.525, 8.975, 11.008], [3.195, 4.605, 9.566], [8.106, 0.839, 13.337], [5.372, 3.558, 10.651], [9.471, 7.399, 7.352], [6.06, 3.494, 12.094], [7.084, 4.106, 6.195], [7.206, 7.118, 11.987], [1.346, 1.865, 12.471], [6.595, 0.902, 11.011], [4.815, 7.34, 12.894], [10.009, 3.853, 5.939], [5.543, 4.683, 8.342], [3.173, 9.401, 12.972], [9.701, 6.534, 11.406], [8.411, 7.358, 10.96], [6.085, 4.974, 12.767], [1.857, 9.503, 12.028], [2.164, 1.002, 8.332], [5.787, 6.387, 12.028], [2.068, 5.464, 8.755], [2.114, 10.021, 10.515], [4.025, 1.218, 10.362], [7.614, 2.961, 12.015], [8.352, 6.4, 7.985], [6.032, 5.204, 6.869], [10.206, 9.215, 9.126], [9.255, 3.223, 22.935], [1.75, 10.084, 22.316], [6.701, 1.05, 16.518], [7.068, 6.727, 19.258], [3.73, 4.372, 14.649], [9.61, 8.29, 14.442], [3.192, 8.484, 22.765], [6.898, 1.646, 18.854], [7.461, 7.177, 15.786], [10.424, 4.276, 17.434], [9.834, 8.568, 24.58], [5.702, 3.51, 21.49], [1.78, 1.489, 24.241], [2.961, 1.448, 22.578], [8.79, 7.841, 18.648], [4.845, 5.569, 21.573], [9.385, 6.761, 15.59], [4.009, 3.266, 22.731], [8.567, 1.305, 22.73], [0.473, 10.394, 20.525], [9.677, 1.503, 21.015], [6.691, 4.64, 23.476], [5.714, 0.06, 21.757], [0.085, 0.923, 18.659], [9.646, 6.918, 22.694], [7.093, 7.631, 24.506], [5.817, 6.504, 23.554], [10.034, 5.066, 20.996], [9.76, 10.059, 22.44], [1.385, 3.44, 22.442], [1.861, 8.536, 24.395], [6.801, 1.885, 22.037], [8.208, 9.767, 18.398], [0.507, 6.81, 24.155], [1.604, 6.699, 22.456], [1.806, 1.59, 20.66], [5.451, 2.504, 17.464], [2.208, 4.968, 20.822], [1.773, 4.915, 24.464], [7.48, 4.654, 18.938], [2.096, 0.232, 16.596], [7.497, 4.405, 20.964], [8.745, 1.458, 17.884], [4.432, 6.891, 18.598], [8.6, 5.127, 22.696], [1.3, 6.278, 18.782], [0.301, 3.174, 20.546], [5.894, 9.007, 16.772], [0.786, 6.541, 20.641], [2.904, 5.06, 22.756], [0.392, 3.272, 24.135], [5.507, 3.812, 19.489], [8.263, 8.427, 23.101], [9.776, 1.307, 24.423], [5.27, 7.302, 20.433], [8.978, 5.792, 17.888], [5.928, 9.35, 20.117], [7.26, 10.221, 23.099], [6.199, 10.213, 18.299], [9.796, 5.098, 24.476], [6.187, 4.353, 17.146], [5.277, 8.275, 22.318], [7.304, 6.905, 22.053], [3.222, 7.828, 20.881], [3.822, 6.651, 23.816], [4.188, 10.408, 23.003], [3.519, 2.803, 17.893], [1.998, 9.874, 19.288], [2.3, 1.226, 18.402], [4.547, 1.515, 21.049], [9.208, 3.371, 19.135], [0.568, 10.157, 24.029], [4.35, 0.479, 17.998], [0.724, 3.023, 16.013], [5.319, 6.703, 16.313], [1.827, 8.195, 17.544], [0.71, 1.049, 15.188], [9.975, 8.138, 17.129], [0.733, 5.799, 16.254], [7.8, 9.589, 15.002], [8.382, 3.014, 14.616], [1.367, 4.692, 14.285], [9.345, 5.009, 14.537], [3.312, 4.836, 18.904], [3.446, 8.112, 15.976], [4.416, 1.949, 15.515], [8.689, 3.241, 16.852], [10.169, 8.303, 20.088], [5.541, 9.655, 13.929], [1.237, 3.398, 18.754], [4.256, 10.16, 15.781], [0.152, 2.579, 13.261]]}, "structure_after_r2SCAN": {"cell_angstrom": [10.5, 10.5, 30.0], "elements": "O O Si Si Si O O O Si O O Si O O Si O Si O Si Si O O O O O Si O Si O O O O Si O Si Si O O Si O O O O Si O O O O O O Si O O Si O O O O O O Si O Si O Si Si O O O Si Si O O O O O O O Hf O O Hf O Hf O Hf Hf O Hf O Hf Hf O O Hf O O O Hf O O O O O O Hf O O Hf O O Hf O O Hf O Hf O Hf O Hf Hf Hf O Hf O Hf O O O Hf O O O O O O O O O Hf O O Hf O O Nd Nd Dy O O Nd Nd Nd O Nd O O O O O O Dy O", "tags": "11100011100110011011101000011110000000100010011110101111001111101011100022111121112122111221121122212221122111211111211112212211121212112211111211111111111111111111", "positions_angstrom": [[5.005, 9.286, 11.124], [9.19, 0.843, 10.959], [0.765, 6.483, 11.337], [5.177, 0.056, 7.159], [10.236, 8.836, 7.545], [8.065, 0.122, 8.858], [5.116, 2.485, 13.107], [1.101, 7.988, 11.868], [7.874, 1.229, 11.887], [1.141, 4.42, 7.939], [4.697, 5.555, 5.979], [3.877, 2.596, 14.186], [2.501, 2.067, 13.352], [2.021, 5.082, 5.574], [1.091, 3.98, 6.372], [8.986, 0.598, 15.924], [4.661, 8.877, 12.665], [6.965, 6.523, 7.122], [9.056, 10.032, 9.976], [4.779, 4.705, 9.741], [1.215, 6.371, 9.761], [5.476, 10.496, 8.722], [7.962, 6.844, 9.47], [4.266, 1.364, 6.76], [8.49, 2.088, 7.129], [3.159, 6.142, 6.104], [2.283, 10.496, 5.789], [5.28, 0.173, 10.307], [1.417, 5.385, 12.244], [1.528, 1.917, 10.807], [5.136, 6.07, 10.534], [9.384, 10.019, 6.749], [2.674, 8.983, 6.302], [4.204, 9.258, 6.88], [2.622, 1.268, 6.772], [8.585, 3.684, 6.786], [8.774, 4.814, 7.966], [2.877, 6.382, 7.692], [2.457, 0.904, 9.926], [6.706, 0.15, 6.553], [2.934, 7.616, 5.42], [1.292, 8.655, 7.134], [0.946, 0.084, 12.685], [8.154, 0.487, 7.28], [1.854, 2.555, 6.194], [8.481, 8.915, 10.978], [3.186, 4.574, 9.544], [8.045, 0.719, 13.382], [5.371, 3.487, 10.625], [9.471, 7.399, 7.352], [5.973, 3.401, 12.113], [7.084, 4.106, 6.195], [7.165, 7.03, 11.993], [1.214, 1.713, 12.38], [6.554, 0.805, 11.04], [4.729, 7.254, 12.823], [10.009, 3.853, 5.939], [5.543, 4.683, 8.342], [3.105, 9.316, 12.943], [9.645, 6.466, 11.389], [8.363, 7.303, 10.96], [5.964, 4.89, 12.769], [1.811, 9.382, 11.957], [2.164, 1.002, 8.332], [5.738, 6.302, 12.012], [2.068, 5.464, 8.755], [2.124, 9.902, 10.456], [3.984, 1.155, 10.381], [7.53, 2.865, 12.093], [8.352, 6.4, 7.985], [6.032, 5.204, 6.869], [10.206, 9.215, 9.126], [8.795, 2.588, 22.703], [1.289, 9.449, 22.085], [6.47, 0.698, 16.481], [6.534, 6.234, 18.835], [3.512, 4.068, 14.681], [9.471, 8.439, 14.404], [2.732, 7.849, 22.533], [6.556, 1.229, 18.786], [7.649, 7.005, 16.214], [10.221, 4.005, 17.36], [9.374, 7.932, 24.348], [5.267, 2.878, 21.261], [1.32, 0.854, 24.01], [2.501, 0.812, 22.347], [8.441, 7.393, 18.195], [4.389, 4.956, 21.308], [9.428, 6.734, 15.325], [3.549, 2.631, 22.499], [8.107, 0.669, 22.499], [0.049, 9.743, 20.273], [9.265, 0.856, 20.806], [6.231, 4.005, 23.244], [5.259, -0.558, 21.565], [-0.236, 0.438, 18.51], [9.186, 6.282, 22.462], [6.633, 6.995, 24.274], [5.357, 5.869, 23.323], [9.618, 4.381, 20.879], [9.3, 9.424, 22.208], [0.925, 2.804, 22.21], [1.401, 7.9, 24.163], [6.324, 1.27, 21.881], [7.923, 9.392, 18.179], [0.046, 6.175, 23.923], [1.143, 6.064, 22.224], [1.435, 0.995, 20.474], [5.091, 2.108, 17.32], [1.725, 4.327, 20.627], [1.312, 4.279, 24.232], [7.189, 4.148, 18.712], [1.77, -0.112, 16.361], [7.051, 3.814, 20.712], [8.416, 1.119, 17.814], [3.912, 6.316, 18.398], [8.14, 4.492, 22.464], [0.935, 5.535, 18.567], [-0.068, 2.515, 20.347], [5.665, 8.672, 16.602], [0.257, 5.883, 20.412], [2.444, 4.425, 22.524], [-0.068, 2.637, 23.904], [5.049, 3.215, 19.267], [7.802, 7.792, 22.87], [9.316, 0.672, 24.191], [4.891, 6.722, 20.234], [8.842, 5.335, 18.233], [5.562, 8.774, 19.9], [6.8, 9.585, 22.867], [5.9, 9.839, 18.2], [9.336, 4.463, 24.244], [5.808, 3.986, 17.009], [4.817, 7.64, 22.086], [6.821, 6.3, 21.781], [2.796, 7.242, 20.626], [3.362, 6.015, 23.585], [3.728, 9.773, 22.771], [3.131, 2.319, 17.626], [1.669, 9.349, 19.067], [1.937, 0.73, 18.235], [4.131, 0.887, 20.791], [8.876, 2.792, 19.018], [0.108, 9.522, 23.797], [4.033, 0.017, 17.799], [0.18, 2.728, 15.735], [5.199, 6.365, 16.504], [1.799, 7.535, 17.655], [0.319, 0.57, 14.991], [10.019, 7.687, 17.076], [0.545, 5.486, 16.064], [7.484, 9.517, 15.075], [8.457, 2.896, 14.586], [1.224, 4.337, 14.218], [9.179, 4.997, 14.296], [2.956, 4.227, 18.824], [3.28, 7.645, 15.939], [4.231, 1.563, 15.352], [8.286, 3.115, 16.834], [9.823, 7.74, 19.858], [5.45, 9.54, 13.868], [0.906, 2.823, 18.528], [3.902, 9.722, 15.652], [-0.002, 2.43, 13.106]]}, "notes_on_the_results": {"known_limit": "Where our DFT code holds a lanthanide's 4f shell in the core, it uses pslibrary's PAW files with an added f projector. That projector was set by agreement with VASP, so a repeat in VASP isn't wholly independent. "}, "run_times": ["melt and quench of 2 cells with the learned potential PET-MAD, 64 runs (164 atoms): 2,217 to 6,336 s each on 4 vCPUs (AMD EPYC, Intel Xeon).", "r²SCAN relaxation in our DFT code, 128 runs (164 atoms): 153 to 1,060 s each on 16 vCPUs (AMD EPYC, Intel Xeon).", "HSE06 single point in our DFT code, 4 runs (164 atoms): 430 to 1,171 s each on 16 vCPUs (AMD EPYC, Intel Xeon)."]}